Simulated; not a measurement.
{"formula": "CuGe2P3", "space_group": "Imm2", "property": "thermal expansion", "method": {"name": "the quasi-harmonic approximation to first order (Grüneisen's relation), by finite displacements in r²SCAN", "program": "The DFT code for the forces and stresses, with our own scripts for the phonons and their sums", "known_error": "In our test of r²SCAN on 24 metals, mostly elements, the mean coefficient near 300 K was typically 10% from the measured one, and nine in ten were within 27%, while along an axis r²SCAN and PBEsol differed by up to 7 × 10⁻⁶/K in seven metals, and by 17 in a layered one."}, "notes": ["The phonons are frozen waves at 2 special wavevectors, in supercells of up to 24 atoms, with the crystal pulled and pushed by up to 0.8%.", "The modes and the stiffness are kept as at 0 K, so above 300 K a real crystal's coefficient usually rises further than these do.", "The full quasi-harmonic approximation, which lets the crystal soften as it swells and here, as a simplification, takes each frequency as a straight line in the strain, is no surer than the first order.", "In our test, a finer set of wavevectors typically moved the Grüneisen parameter of a group of modes by under 0.1, but by up to 0.4, and its mean frequency by up to 6%.", "The listed modes are at the volume of 0 K, and their Grüneisen parameters are for pressure from all sides. A single mode's is less sure than a group's, above all at a low frequency.", "In a metal the axes are much less sure than their mean.", "Left out are defects, melting and other changes of phase, and any anharmonicity beyond the modes' shift with strain.", "A mean coefficient is over the directions, and at one temperature unless a range is named. The bulk moduli are Reuss's bound. Those at 0 and 300 K are the static lattice's at those temperatures' volumes, so they have only the softening that comes from swelling. The modes are grouped by frequency, and their Grüneisen parameters are weighted by heat capacity. Those, the thermal pressures and any compliances are at the volume of 0 K with zero-point motion, and the mean coefficient is the thermal pressure over three times the modulus there.", "Wavevectors q are in the reciprocal axes of the conventional cell."], "caution": "The crystal's structure or ground state is in some doubt; see the notes after the results.", "structure": {"cell": {"a": 3.784, "b": 11.306, "c": 5.366}, "sites": [["Cu", "2a", 0, 0, 0], ["Ge", "4d", 0, 0.3371, 0.0149], ["P", "2b", 0, 0.5, 0.2722], ["P", "4d", 0, 0.1613, 0.2476]], "relaxed_in": "r²SCAN", "starting_structure": "a calculated one from the Alexandria database"}, "values": {"mean_linear_expansion_at_300_K_1e-6_per_K": 7.1, "expansion_by_axis_at_300_K_1e-6_per_K": {"a": 5.8, "b": 7.0, "c": 8.4}, "thermal_pressure_by_axis_at_300_K_MPa_per_K": {"a": 1.7, "b": 1.9, "c": 1.9}, "compliances_at_0_K_per_TPa": {"S11": 7.68, "S22": 6.23, "S33": 9.8, "S12": -0.15, "S13": -3.52, "S23": -2.46}, "mean_linear_expansion_by_temperature_1e-6_per_K": {"100 K": 2.4, "200 K": 5.7, "300 K": 7.1, "400 K": 7.6, "500 K": 7.9, "700 K": 8.2, "1000 K": 8.4, "1300 K": 8.5}, "mean_linear_expansion_from_300_to_1000_K_1e-6_per_K": 8.0, "fully_quasi_harmonic_expansion_at_300_K_1e-6_per_K": 7.3, "mean_gruneisen_parameter_at_300_K": 0.98, "mean_frequency_by_third_of_the_modes_cm-1": {"lowest": 104, "middle": 261, "highest": 366}, "gruneisen_parameter_by_third_of_the_modes": {"lowest": 0.2, "middle": 1.4, "highest": 1.4}, "part_of_mean_expansion_by_third_of_the_modes_1e-6_per_K": {"lowest": 0.6, "middle": 3.4, "highest": 3.0}, "thermal_pressure_at_300_K_MPa_per_K": 1.8, "zero_point_swelling_percent_of_volume": 0.55, "volume_at_300_K_Å3_per_atom": 19.3, "density_at_300_K_g_per_cm3": 4.33, "static_bulk_modulus_GPa": 89, "bulk_modulus_at_0_K_GPa": 87, "bulk_modulus_at_300_K_GPa": 86, "heat_capacity_at_constant_pressure_at_300_K_J_per_K_mol_atoms": 22.0, "specific_heat_at_300_K_J_per_g_K": 0.438, "calculated_wavevectors": [{"at": "q = (0, 1/4, 1/4)", "percent_of_zone": 50.0, "modes_as_cm-1_and_gruneisen_parameter": [[57, 0.5], [60, 0.5], [89, -0.8], [98, 1.4], [106, -0.3], [127, 0.5], [138, 0.6], [197, 1.52], [203, 1.37], [322, 1.67], [327, 1.8], [337, 1.53], [344, 1.42], [346, 1.4], [359, 1.43], [370, 1.4], [388, 1.29], [396, 1.32]]}, {"at": "q = (1/2, 1/4, 1/4)", "percent_of_zone": 50.0, "modes_as_cm-1_and_gruneisen_parameter": [[96, -0.2], [106, -0.1], [114, 0.3], [120, 0.0], [136, 0.5], [140, 0.2], [199, 1.49], [203, 1.27], [216, 1.34], [324, 1.75], [327, 1.71], [334, 1.57], [337, 1.54], [349, 1.52], [359, 1.48], [373, 1.44], [381, 1.39], [388, 1.34]]}]}, "measured": ["Measured on CuGe2P3 (E1, F-43m): bulk modulus 86.7 GPa.", "Measured on CuGe2P3 (alloy, F-43m): bulk modulus 86.7 GPa.", "Measured on CuGe2P3 (phase not stated): density 4.318 g/cm³.", "Measured on CuGe2P3 (phase not stated): heat capacity 130 J/(mol K) (300 K).", "Measured on CuGe2P3 (phase not stated): linear thermal expansion coefficient 8.21 10⁻⁶/K (300 K).", "Measured on CuGe2P3 (E1, F-43m): linear thermal expansion coefficient 8.21 10⁻⁶/K.", "Measured on CuGe2P3 (alloy, F-43m): linear thermal expansion coefficient 8.2 10⁻⁶/K (297 to 1103 K, X-ray powder photographs)."], "ground_state": {"method": "r²SCAN", "program": "dft", "energy_above_hull_meV_per_atom": 5, "magnetic_order": "none"}, "notes_on_the_results": {"notes": ["The wavevectors were chosen by the learned potentials PET-OMAD and PET-MAD, which give 3.7 and 5.7 × 10⁻⁶/K for the mean coefficient at 300 K, on structures that the potentials relaxed and DFT didn't. In our tests such a set typically missed a denser one's mean coefficient by 1%, and one time in ten by 4%, and an axis by three times as much.", "Modes with a negative Grüneisen parameter cancel 5% of what the rest adds to the mean coefficient.", "In DFT the crystal has no imaginary mode at the wavevectors that were calculated for these numbers, near the volume that zero-point motion gives it. The electrons are smeared by 0.25 eV, which can hide an instability that comes from states near the Fermi level. The crystal is stable throughout the zone in the learned potentials PET-OMAD, PET-MAD and PET-OMat, on structures that the potentials relaxed and DFT didn't.", "A separate calculation of its harmonic spectrum, by frozen waves, found no imaginary mode at its own wavevectors.", "The remaining notes are on the crystal's structure and ground state.", "The crystal lies 5 meV per atom above another structure of this formula, one from Alexandria in space group Cc.", "The ground state's bands, in r²SCAN, touch or overlap only slightly, and that functional can close a real gap."]}, "run_times": {"this_property": ["The learned potential PET-OMAD, relaxation, and quasi-harmonic phonons in supercells (6-atom unit cell): 2.0 min on 4 vCPUs (AMD EPYC).", "The learned potential PET-MAD, relaxation, and quasi-harmonic phonons in supercells (6-atom unit cell): 3.1 min on 4 vCPUs (AMD EPYC).", "The learned potential PET-OMat, relaxation, and quasi-harmonic phonons in supercells (6-atom unit cell): 2.0 min on 4 vCPUs (AMD EPYC).", "r²SCAN single point, 26 runs (6 atoms, 960 k-points): from 41 s to 52 s (530 eV cutoff) on 4 vCPUs (Intel Xeon), summing to 21 min.", "r²SCAN single point, 180 runs (24 atoms): from 12 s (60 k-points) to 66 s (70 k-points) on 16 vCPUs, summing to 99 min.", "Together these used 28 vCPU-hours."]}}